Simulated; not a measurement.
{"title": "Inhibitor's displacement, on α-cristobalite SiO₂(101) with 4.9 single silanols per nm²: first SiMe₃(NMe₂) binds at O–H and loses NMe₂ as HNMe₂; and in this step InMe₃ displaces the grafted silyl group, which leaves with Me", "sort": "inhibitor's displacement", "process": "Steps of this sort occur in area-selective deposition. These molecules and this surface are one of many combinations that were calculated for comparison, and need not be a working process.", "equation": "O–SiMe₃* + InMe₃ → O–InMe₂* + SiMe₄", "notation": "A star marks what is bound to the surface. The atoms before a grafted atom count the surface's hydrogens that its ligands have taken, and it may be bonded to more. Me is methyl and NMe₂ is dimethylamido.", "surface": "α-cristobalite SiO₂(101) with 4.9 single silanols per nm², carrying the product of O–H* + SiMe₃(NMe₂) → O–SiMe₃* + HNMe₂. Its Si atom is bonded to one O of the face's own", "molecules": ["SiMe₃(NMe₂), (dimethylamino)trimethylsilane (DMATMS)", "InMe₃, trimethylindium (TMIn)"], "series": [{"series": "on α-cristobalite SiO₂(101) with 4.9 single silanols per nm²: first SiMe₃(NMe₂) binds at O–H and loses NMe₂ as HNMe₂; and in this step MMe₃ displaces the grafted silyl group, which leaves with Me", "what_changes": "the central atom M", "here": "In"}], "method": {"slab": "The slab was cut from the bulk crystal, with two sheets of tetrahedra. Its lowest layers are held at the bulk's places, and their cut bonds are capped with H. Its top was annealed with the learned potential PET-MAD-S 1.6, and r²SCAN+rVV10 then chose among several forms. The cell has r²SCAN+rVV10's own lattice constants. For this record DFT relaxed all but the 40 held atoms of the slab's 124 (Si₃₃C₃H₂₄O₆₄), in a periodic cell of 12.86 by 12.86 Å at 99° (1.63 nm²) that is 27.5 Å high.", "dft": "Plane-wave PAW DFT in our DFT code, with a cutoff of 540 eV (around which the plane waves fade out), the Γ point alone, Gaussian smearing of 0.01 eV and a dipole correction. Each gas is one molecule in a box, at the same cutoff. Structures were converged on r²SCAN+rVV10's own forces, to 0.03 eV/Å unless a doubt says otherwise, by our optimiser, in which a learned potential only chooses the next point. Each energy is then a single point with a search for lower electronic states, magnetic ones included. The values in HSE06-D3(BJ), rev-vdW-DF2, RPBE and ωB97M-V are such single points on r²SCAN+rVV10's structures, and not those methods' own minima or saddles. RPBE has no dispersion term, so can put a state that dispersion binds, as it does a large adsorbed molecule, far too high.", "search": "Paths were searched with the potential PET-MAD (PET-MAD-S 1.6, learned from r²SCAN without spin), with D3(BJ) added. From 2 choices of reacting atoms it relaxed 285 poses with the bonds half made, tried to climb from 44 of them to saddles, and drove the bonds from 20 other starts, and found 23 paths, repeats included. A second learned potential made 171 further searches for saddles and relaxed 200 poses of the adsorbed gas. 7 of the lowest paths were then tried in DFT. The record gives one that runs downhill from the gas if there is one, and otherwise the lowest, preferring those without side reactions. Each saddle has a negative curvature in DFT, and was followed down on both sides. A lower path, or another reaction altogether, may exist. Any barrier between the gas and the path's start wasn't searched for in DFT.", "zero_point_terms": "They are harmonic, from the vibrations of 13 atoms at and around the reacting bonds, with all the others held. Each is for r²SCAN+rVV10's own states, and needn't suit a method whose value is between others. None is given for a value whose free molecule isn't wholly among those atoms.", "warnings": "The optimiser's points go through the program's interface for dynamics, which can warn of a trajectory's energy whenever the search jumps to an unrelated structure. A real change of electronic state at a given structure shows against its single point, and is then listed as a doubt."}, "known_errors": ["This sort of step hasn't been checked against measurements. Where 17 of our saddles' energies from the gas were set against experiments, mostly for small molecules on silicon and metals, r²SCAN+rVV10 was off by 0.38 eV on average (70% of their mean size), and too low in 16. On the same structures the error was 0.30 eV (55%) in rev-vdW-DF2, 0.28 eV (51%) in RPBE.", "In 97 random steps of this kind, searched with one potential, a second search with twice the tries found a path more than 0.1 eV lower, or one with no barrier, in 16, where barriers averaged 0.9 eV. Three slower ones hadn't ended, and neither search can find a mechanism that wasn't among its routes.", "On our structures, mostly of non-metals, VASP's single points repeated 133 of r²SCAN+rVV10's barriers to 0.008 eV on average (1% of their mean size), and 159 reaction energies to 0.012 eV (1%). A finer k-mesh moved such values by under 0.01 eV on average (under 1%), and by 0.17 eV at most.", "Energies are electronic ones, extrapolated to no smearing, with no zero-point, thermal or entropy terms and no spin–orbit coupling. They hold for this slab and coverage, and the slab's size wasn't varied for this case."], "reacting_bonds": {"site_and_mechanism": "across the silyl group's Si–O bond", "bonds_to_form": ["In125–O98", "Si112–C126"], "bonds_to_break": ["Si112–O98"], "bonds_free_to_break_or_stay": ["In125–C126"]}, "outcome": "One saddle was found on the path.", "values": [{"quantity": "barrier", "definition": "The energy of the saddle less that of the adsorbed complex. The path itself starts 0.08 eV above the latter, and no barrier between those two was calculated.", "eV": {"r²SCAN+rVV10": 2.16, "HSE06-D3(BJ)": 2.3, "rev-vdW-DF2": 2.11, "RPBE": 2.25, "ωB97M-V": 2.29}, "agreement": "The slab's 4 methods with dispersion span 0.19 eV, or 9% of r²SCAN+rVV10's value.", "zero_point_term_to_add_eV": {"r²SCAN+rVV10": -0.03}}, {"quantity": "saddle's energy from the gas", "definition": "The energy of the saddle less that of the reactants apart. It's negative where the saddle lies below the gas's level.", "eV": {"r²SCAN+rVV10": 1.22, "HSE06-D3(BJ)": 1.31, "rev-vdW-DF2": 1.34, "RPBE": 2.39, "ωB97M-V": 1.35}, "agreement": "The slab's 4 methods with dispersion agree on the sign, and span 0.13 eV, or 11% of r²SCAN+rVV10's value. RPBE, without dispersion, has the same sign as r²SCAN+rVV10."}, {"quantity": "reverse barrier", "definition": "The energy of the saddle less that of the path's end.", "eV": {"r²SCAN+rVV10": 2.0, "HSE06-D3(BJ)": 2.02, "rev-vdW-DF2": 2.01, "RPBE": 2.15, "ωB97M-V": 2.08}, "agreement": "The slab's 4 methods with dispersion span 0.08 eV, or 4% of r²SCAN+rVV10's value.", "zero_point_term_to_add_eV": {"r²SCAN+rVV10": -0.04}}, {"quantity": "largest rise", "definition": "Each method's own largest rise from one state to a later one, between the reactants and the products, among the states that it calculated. In r²SCAN+rVV10 it's from the adsorbed complex to the saddle.", "eV": {"r²SCAN+rVV10": 2.16, "HSE06-D3(BJ)": 2.3, "rev-vdW-DF2": 2.11, "RPBE": 2.39, "ωB97M-V": 2.29}, "agreement": "The slab's 4 methods with dispersion span 0.19 eV, or 9% of r²SCAN+rVV10's value.", "zero_point_term_to_add_eV": {"r²SCAN+rVV10": -0.03}}, {"quantity": "adsorption energy", "definition": "The energy of the adsorbed complex less that of the reactants apart. It's negative where the gas binds, before it reacts. Only places near the reacting sites were searched.", "eV": {"r²SCAN+rVV10": -0.95, "HSE06-D3(BJ)": -0.99, "rev-vdW-DF2": -0.76, "RPBE": 0.14, "ωB97M-V": -0.94}, "agreement": "The slab's 4 methods with dispersion agree on the sign, and span 0.23 eV, or 24% of r²SCAN+rVV10's value. RPBE, without dispersion, has the opposite sign to r²SCAN+rVV10."}, {"quantity": "reaction energy", "definition": "The energy of the products apart less that of the reactants apart. It's negative where the step releases energy. The surface after was relaxed from this path's end, and may not be in its lowest form.", "eV": {"r²SCAN+rVV10": -0.3, "HSE06-D3(BJ)": -0.16, "rev-vdW-DF2": -0.24, "RPBE": -0.09, "ωB97M-V": -0.21}, "agreement": "The slab's 4 methods with dispersion agree on the sign, and span 0.14 eV, or 47% of r²SCAN+rVV10's value. RPBE, without dispersion, has the same sign as r²SCAN+rVV10."}, {"quantity": "reaction energy before anything leaves", "definition": "The energy of the path's end less that of the reactants apart.", "eV": {"r²SCAN+rVV10": -0.79, "HSE06-D3(BJ)": -0.71, "rev-vdW-DF2": -0.66, "RPBE": 0.24, "ωB97M-V": -0.73}, "agreement": "The slab's 4 methods with dispersion agree on the sign, and span 0.13 eV, or 16% of r²SCAN+rVV10's value. RPBE, without dispersion, has the opposite sign to r²SCAN+rVV10."}, {"quantity": "desorption energy of what leaves", "definition": "The energy of the products apart less that of the path's end. It includes the surface's relaxation afterwards, and no barrier to it was searched for.", "eV": {"r²SCAN+rVV10": 0.48, "HSE06-D3(BJ)": 0.55, "rev-vdW-DF2": 0.42, "RPBE": -0.33, "ωB97M-V": 0.52}, "agreement": "The slab's 4 methods with dispersion agree on the sign, and span 0.13 eV, or 27% of r²SCAN+rVV10's value. RPBE, without dispersion, has the opposite sign to r²SCAN+rVV10."}], "rate_constants": {"about": "log₁₀ of rates in s⁻¹ over one saddle at one site, by harmonic transition-state theory. Each takes its method's energies, and r²SCAN+rVV10's quantum vibrations of the atoms that the zero-point terms cover, with those under 50 cm⁻¹ raised to that. The spread is that of the methods with dispersion. It isn't the whole error, since tunnelling, other paths, anharmonic motion and the other atoms' entropy are left out. None is given where a barrier is too low for the theory, or from a molecule that the method binds by under 3kT. They haven't been checked against measurements, and aren't rates of growth or etching.", "tables": [{"of": "From the adsorbed complex over the saddle. The molecule can desorb instead, so this doesn't rank gases by how readily they react.", "rates": [{"celsius": 100, "log10_per_second": {"r²SCAN+rVV10": -16.5, "HSE06-D3(BJ)": -18.3, "rev-vdW-DF2": -15.7, "RPBE": null, "ωB97M-V": -18.2}, "spread_in_decades": 2.6}, {"celsius": 200, "log10_per_second": {"r²SCAN+rVV10": -10.3, "HSE06-D3(BJ)": -11.8, "rev-vdW-DF2": -9.8, "RPBE": null, "ωB97M-V": -11.7}, "spread_in_decades": 2.0}, {"celsius": 300, "log10_per_second": {"r²SCAN+rVV10": -6.3, "HSE06-D3(BJ)": -7.5, "rev-vdW-DF2": -5.8, "RPBE": null, "ωB97M-V": -7.4}, "spread_in_decades": 1.7}, {"celsius": 400, "log10_per_second": {"r²SCAN+rVV10": -3.5, "HSE06-D3(BJ)": -4.5, "rev-vdW-DF2": -3.1, "RPBE": null, "ωB97M-V": -4.4}, "spread_in_decades": 1.4}]}, {"of": "Backwards from the path's end over the saddle. The molecule can desorb instead, so this doesn't rank gases by how readily they react.", "rates": [{"celsius": 100, "log10_per_second": {"r²SCAN+rVV10": -13.8, "HSE06-D3(BJ)": -14.0, "rev-vdW-DF2": -13.9, "RPBE": null, "ωB97M-V": -14.8}, "spread_in_decades": 1.0}, {"celsius": 200, "log10_per_second": {"r²SCAN+rVV10": -8.1, "HSE06-D3(BJ)": -8.3, "rev-vdW-DF2": -8.2, "RPBE": null, "ωB97M-V": -8.9}, "spread_in_decades": 0.8}, {"celsius": 300, "log10_per_second": {"r²SCAN+rVV10": -4.4, "HSE06-D3(BJ)": -4.5, "rev-vdW-DF2": -4.5, "RPBE": null, "ωB97M-V": -5.1}, "spread_in_decades": 0.7}, {"celsius": 400, "log10_per_second": {"r²SCAN+rVV10": -1.8, "HSE06-D3(BJ)": -1.9, "rev-vdW-DF2": -1.8, "RPBE": null, "ωB97M-V": -2.4}, "spread_in_decades": 0.6}]}]}, "notes": ["A separate search over sites and conformers found no product of this equation alone that lies more than 0.05 eV below this path's."], "states": {"about": "All of these are r²SCAN+rVV10's, unless a key names another method. An atom's number is its place in the cell, and a bonded neighbour is any atom within about 1.3 times the sum of the covalent radii, which at a saddle can be a mere contact. Energies count from the surface before the step, with any arriving gas far away. An imaginary wavenumber is from DFT's curvature along a direction that the optimiser's model gave, so its size is a lower limit. Stiff vibrations are the harmonic ones above 1300 cm⁻¹, of the atoms around the reacting bonds alone. A slab's gap and edges are those of the whole thin slab at its k-points, surface states and underside included, so they aren't the material's own. Where a molecule has no bound empty level, its LUMO is a state of its box. The dipole is the whole cell's, and is positive where its positive end is on top.", "in_order": [{"state": "the surface before the step", "is": "a minimum", "lengths_Å": {"Si112–O98": 1.67}, "bonded_neighbours_Å": {"O98": "Si74 1.60, Si112 1.67", "Si112": "O98 1.67, C121 1.86, C117 1.86, C113 1.86"}, "bader_charges_e": {"O98": -1.69, "Si112": 3.05}, "gap_eV": {"r²SCAN+rVV10": 5.97, "HSE06-D3(BJ)": 6.82}, "band_edges_from_the_vacuum_eV": {"r²SCAN+rVV10": {"highest_filled": -7.32, "lowest_empty": -1.35}, "HSE06-D3(BJ)": {"highest_filled": -7.99, "lowest_empty": -1.17}}, "dipole_e_Å": 0.13}, {"state": "the arriving gas", "is": "a molecule of InC₃H₉", "lengths_Å": {"In125–C126": 2.17}, "stiff_vibrations_per_cm": [1450, 1453, 3035, 3106, 3128], "bonded_neighbours_Å": {"In125": "C126 2.17, C130 2.17, C134 2.17", "C126": "H129 1.09, H128 1.09, H127 1.09, In125 2.17"}, "bader_charges_e": {"In125": 1.23, "C126": -0.38}, "homo_lumo_gap_eV": {"r²SCAN+rVV10": 4.75, "HSE06-D3(BJ)": 5.39}}, {"state": "the adsorbed complex", "is": "a minimum off the path, the lowest that was found with the gas whole, which may lie at another site", "energy_eV": -0.95, "lengths_Å": {"In125–C126": 2.18, "In125–O100": 2.44, "In125–Si76": 3.72}, "stiff_vibrations_per_cm": [1455, 1460, 3011, 3095, 3130], "bonded_neighbours_Å": {"Si76": "O65 1.61, O70 1.61, O52 1.61, O100 1.65", "O100": "H103 0.97, Si76 1.65, In125 2.44", "In125": "C130 2.18, C126 2.18, C134 2.19, O100 2.44", "C126": "H129 1.09, H127 1.09, H128 1.10, In125 2.18"}, "bader_charges_e": {"Si76": 3.36, "O100": -1.46, "In125": 1.31, "C126": -0.39, "sum over the atoms from the gas": 0.01}, "gap_eV": {"r²SCAN+rVV10": 4.52, "HSE06-D3(BJ)": 5.22}, "dipole_e_Å": 0.17, "other_bonds_since_the_reactants": "O100–In125 formed"}, {"state": "the path's start", "is": "a minimum", "energy_eV": -0.87, "lengths_Å": {"In125–O98": 5.21, "Si112–C126": 4.29, "Si112–O98": 1.67, "In125–C126": 2.2}, "other_bonds_since_the_reactants": "O104–In125 formed"}, {"state": "the saddle", "is": "a saddle", "energy_eV": 1.22, "lengths_Å": {"In125–O98": 4.37, "Si112–C126": 2.29, "Si112–O98": 1.85, "In125–C126": 2.33}, "angles_deg": {"Si112–O98–In125": 85, "C126–In125–O98": 30, "O98–Si112–C126": 79, "In125–C126–Si112": 166}, "imaginary_wavenumber_per_cm": 330, "stiff_vibrations_per_cm": [1345, 1390, 3078, 3255, 3277], "bonded_neighbours_Å": {"O98": "Si74 1.60, Si112 1.85", "Si112": "O98 1.85, C121 1.89, C113 1.89, C117 1.93, C126 2.29", "In125": "C134 2.15, C130 2.15, C126 2.33, O104 2.35", "C126": "H129 1.08, H127 1.08, H128 1.08, Si112 2.29, In125 2.33"}, "bader_charges_e": {"O98": -1.67, "Si112": 2.92, "In125": 1.31, "C126": -0.59}, "gap_eV": {"r²SCAN+rVV10": 4.01, "HSE06-D3(BJ)": 4.65}, "dipole_e_Å": 0.1, "other_bonds_since_the_reactants": "O104–In125 formed"}, {"state": "the path's end", "is": "a minimum", "energy_eV": -0.79, "lengths_Å": {"In125–O98": 2.12, "Si112–C126": 1.88, "Si112–O98": 4.43, "In125–C126": 3.34}, "stiff_vibrations_per_cm": [1453, 1471, 2997, 3076, 3093], "bonded_neighbours_Å": {"O98": "Si74 1.59, In125 2.12", "Si112": "C113 1.87, C117 1.87, C121 1.87, C126 1.88", "In125": "O98 2.12, O104 2.46, C130 2.14, C134 2.14", "C126": "H127 1.09, H128 1.09, H129 1.10, Si112 1.88"}, "bader_charges_e": {"O98": -1.56, "Si112": 2.94, "In125": 1.44, "C126": -0.72}, "gap_eV": {"r²SCAN+rVV10": 5.1, "HSE06-D3(BJ)": 5.84}, "dipole_e_Å": 0.15, "other_bonds_since_the_reactants": "O104–In125 formed"}, {"state": "the surface after the step", "is": "a minimum", "lengths_Å": {"In125–O98": 2.12}, "bonded_neighbours_Å": {"O98": "Si74 1.59, In125 2.12", "In125": "O98 2.12, O104 2.43, C130 2.14, C134 2.14"}, "bader_charges_e": {"O98": -1.56, "In125": 1.44}, "gap_eV": {"r²SCAN+rVV10": 5.13, "HSE06-D3(BJ)": 5.86}, "band_edges_from_the_vacuum_eV": {"r²SCAN+rVV10": {"highest_filled": -6.56, "lowest_empty": -1.43}, "HSE06-D3(BJ)": {"highest_filled": -7.1, "lowest_empty": -1.24}}, "dipole_e_Å": 0.15, "other_bonds_since_the_reactants": "O104–In125 formed"}, {"state": "the leaving gas", "is": "a molecule of SiC₄H₁₂", "lengths_Å": {"Si112–C126": 1.87}, "stiff_vibrations_per_cm": [1454, 1455, 3025, 3097, 3098], "bonded_neighbours_Å": {"Si112": "C121 1.87, C126 1.87, C113 1.87, C117 1.87", "C126": "H127 1.09, H129 1.09, H128 1.09, Si112 1.87"}, "bader_charges_e": {"Si112": 2.94, "C126": -0.72}, "homo_lumo_gap_eV": {"r²SCAN+rVV10": 7.08, "HSE06-D3(BJ)": 7.36}}]}, "structures": {"about": "Positions in Å of the reacting groups and the atoms that hold them, with the vacuum along +z. The slab is periodic in its plane, so two bonded atoms may be printed a cell apart. The minima and saddles are r²SCAN+rVV10's.", "the path's start": "Si74 1.16 10.56 12.40; O98 1.21 11.15 13.89; O104 5.10 11.62 14.26; Si112 0.69 10.66 15.40; C113 -0.35 12.04 16.09; H114 0.20 12.98 16.13; H115 -1.24 12.20 15.46; H116 -0.70 11.80 17.09; C117 2.21 10.35 16.42; H118 2.82 11.25 16.51; H119 2.83 9.57 15.96; H120 1.95 10.02 17.43; C121 -0.31 9.10 15.25; H122 -1.20 9.23 14.63; H123 -0.64 8.78 16.24; H124 0.29 8.28 14.83; In125 5.44 13.01 16.28; C126 3.47 13.89 15.88; H127 3.61 14.87 15.41; H128 2.97 13.21 15.19; H129 2.86 14.00 16.78; C130 7.16 14.22 15.73; H131 6.87 15.04 15.07; H132 7.92 13.61 15.24; H133 7.61 14.65 16.63; C134 5.72 11.30 17.58; H135 5.78 11.63 18.62; H136 4.90 10.58 17.51; H137 6.65 10.80 17.33", "the saddle": "Si74 1.12 10.63 12.54; O98 1.08 11.28 13.99; O104 4.99 11.45 14.15; Si112 0.42 10.83 15.66; C113 -0.97 12.12 15.57; H114 -0.54 13.12 15.67; H115 -1.48 12.04 14.61; H116 -1.69 11.98 16.37; C117 0.31 10.48 17.56; H118 0.42 11.39 18.16; H119 1.06 9.76 17.89; H120 -0.67 10.05 17.78; C121 -0.02 9.07 15.14; H122 -0.48 8.99 14.15; H123 -0.68 8.61 15.87; H124 0.89 8.46 15.11; In125 4.64 12.52 16.20; C126 2.47 11.68 16.20; H127 2.12 12.57 15.69; H128 2.82 10.83 15.64; H129 2.39 11.61 17.27; C130 4.67 14.58 15.58; H131 4.74 14.65 14.49; H132 5.52 15.12 16.01; H133 3.74 15.06 15.88; C134 5.90 11.20 17.35; H135 5.98 11.53 18.38; H136 5.48 10.19 17.34; H137 6.90 11.18 16.92", "the path's end": "Si74 1.16 10.75 12.43; O98 1.35 11.58 13.77; O104 4.71 11.38 14.09; Si112 -1.80 10.38 16.65; C113 -3.26 11.27 15.89; H114 -3.62 12.07 16.56; H115 -3.01 11.73 14.94; H116 -4.10 10.59 15.72; C117 -2.28 9.74 18.34; H118 -2.58 10.56 19.01; H119 -1.45 9.21 18.82; H120 -3.12 9.04 18.28; C121 -1.24 8.94 15.59; H122 -0.89 9.26 14.61; H123 -2.05 8.23 15.43; H124 -0.42 8.40 16.07; In125 2.65 11.31 15.43; C126 -0.38 11.59 16.81; H127 -0.65 12.47 17.41; H128 -0.08 11.95 15.82; H129 0.48 11.12 17.30; C130 3.04 13.22 16.31; H131 2.39 13.99 15.90; H132 4.08 13.49 16.12; H133 2.89 13.17 17.39; C134 2.64 9.21 15.85; H135 2.27 9.03 16.86; H136 1.98 8.72 15.14; H137 3.64 8.79 15.76"}, "run_times": ["search for the lowest product with the learned potential PET-MAD and D3(BJ), 2 runs (134 to 137 atoms): 604 to 977 s each on 16 vCPUs (AMD EPYC).", "first guesses at the step's saddles with the learned potential PET-MAD and D3(BJ), 2 runs (134 to 137 atoms): 273 to 629 s each on 16 vCPUs (Intel Xeon).", "relaxations with a learned potential, and not DFT, 3 runs (120 to 137 atoms): 35 to 57 s each on one shared H100.", "checks of the proposed structures with the learned potential PET-MAD and D3(BJ), 3 runs (134 to 137 atoms): 56 to 249 s each on 8 vCPUs (AMD EPYC, Intel Xeon).", "r²SCAN+rVV10 relaxation in our DFT code, with the learned potential PET-MAD choosing the steps, 15 runs (112 to 137 atoms): 32 to 255 s each on 16 vCPUs (AMD EPYC, Intel Xeon, Intel Xeon 6975P-C, Intel Xeon Platinum 8259CL, Intel Xeon Platinum 8488C).", "r²SCAN+rVV10 single point in our DFT code, with a search for lower electronic states, 18 runs (112 to 137 atoms): 43 to 279 s each on 16 vCPUs (AMD EPYC, AMD EPYC 9755, Intel Xeon, Intel Xeon 6975P-C, Intel Xeon Platinum 8488C).", "r²SCAN+rVV10 relaxation of a molecule in our DFT code, with the learned potential PET-MAD choosing the steps, 3 runs (13 to 22 atoms): 21 to 56 s each on 8 vCPUs (AMD EPYC).", "r²SCAN+rVV10 single point of a molecule in our DFT code, with a search for lower electronic states, 3 runs (13 to 22 atoms): 23 to 61 s each on 8 vCPUs (AMD EPYC).", "search for the step's paths with the learned potential PET-MAD and D3(BJ) (137 atoms): 7,682 s on 16 vCPUs (Intel Xeon).", "searches for saddles and their ends with a learned potential, and not DFT, 3 runs (137 atoms): 51 to 226 s each on one shared H100.", "turning groups about their bonds, with no energies: 3 s on 4 vCPUs (AMD EPYC).", "r²SCAN+rVV10 search for saddles and their ends in our DFT code, with the learned potential PET-MAD choosing the steps (137 atoms): 2,080 s on 16 vCPUs (Intel Xeon).", "rev-vdW-DF2 single point of a molecule in our DFT code, with a search for lower electronic states, 2 runs (13 to 17 atoms): 46 to 50 s each on 8 vCPUs (Intel Xeon).", "RPBE single point of a molecule in our DFT code, with a search for lower electronic states, 2 runs (13 to 17 atoms): 12 to 25 s each on 8 vCPUs (AMD EPYC, Intel Xeon).", "HSE06-D3(BJ) single point of a molecule in our DFT code, with a search for lower electronic states, 2 runs (13 to 17 atoms): 27 to 71 s each on 8 vCPUs (AMD EPYC, Intel Xeon).", "ωB97M-V single point of a molecule in our DFT code, with a search for lower electronic states, 2 runs (13 to 17 atoms): 71 to 189 s each on 8 vCPUs (AMD EPYC, Intel Xeon).", "rev-vdW-DF2 single point in our DFT code, with a search for lower electronic states (124 atoms): 71 s on 16 vCPUs (AMD EPYC).", "RPBE single point in our DFT code, with a search for lower electronic states (124 atoms): 34 s on 16 vCPUs (AMD EPYC).", "HSE06-D3(BJ) single point in our DFT code, with a search for lower electronic states (124 atoms): 19 s on one H200.", "ωB97M-V single point in our DFT code, with a search for lower electronic states (124 atoms): 26 s on one H200.", "rev-vdW-DF2 single points on 4 structures in our DFT code, with a search for lower electronic states (137 atoms): 318 s on 16 vCPUs (Intel Xeon Platinum 8488C).", "RPBE single points on 4 structures in our DFT code, with a search for lower electronic states (137 atoms): 289 s on 16 vCPUs (AMD EPYC).", "HSE06-D3(BJ) single points on 4 structures in our DFT code, with a search for lower electronic states (137 atoms): 1,927 s on 16 vCPUs (Intel Xeon).", "ωB97M-V single points on 4 structures in our DFT code, with a search for lower electronic states (137 atoms): 5,244 s on 16 vCPUs (AMD EPYC 9755).", "r²SCAN+rVV10 force constants by finite differences in our DFT code, 5 runs (120 to 137 atoms): 349 to 2,662 s each on 16 vCPUs (AMD EPYC, Intel Xeon).", "r²SCAN+rVV10 force constants by finite differences in our DFT code, 2 runs (13 to 17 atoms): 367 to 423 s each on 8 vCPUs (AMD EPYC 9755, Intel Xeon)."]}